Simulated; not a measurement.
{"title": "A matched pair for the selective deposition of HfO₂: HfCl₄, with benzotriazole as the inhibitor, on W(110) and on SiO₂", "precursor": "HfCl₄ [hafnium tetrachloride]", "inhibitor": "benzotriazole", "co-reactant": "H₂O [water]", "series": ["Selective deposition: HfCl₄ [hafnium tetrachloride], after each inhibitor, on two surfaces. The first is bare W(110), and the second is amorphous SiO₂ with 4.1 OH per nm²"], "method": "Plane-wave PAW DFT, on periodic slabs. Learned potentials quenched any glass and proposed the poses and paths, and r²SCAN+rVV10 refined the lowest, so it gives the structures, bond lengths and charges. The other functionals' energies are single points on those structures, with hybrids only where the slab has a gap. A lower pose or path may exist, and only a few sorts of first reaction were searched. On a layer those were up to three sorts at what is left of the surface, and one attack on the inhibitor.", "known_errors": "Such calculations failed our test of whether they predict a measured selectivity. A kinetic rule, which we fixed beforehand, turned their energies into a call of growth on one surface, on the other, or with no selectivity. It was right for 22 of 50 published cases (44%), where always saying “no selectivity” is right for 25. Of the 25 selective cases it got 6 and had 3 backwards, and it called 9 of the other 25 selective. Where all the functionals agreed it was right for 19 of 38. On 24 further cases it got 11, as does that same guess. This tests the slabs, the energies and that rule together, and says nothing of any one energy's accuracy. The simpler comparisons of rates that are given here weren't tested themselves, and neither they nor the methods' agreement should be read as a forecast of whether or where a film grows. Each surface is one small, ideal patch, which is taken to stay as it is. A rate is that of the most reactive site that was found, however scarce, so a face with few such sites can seem as reactive as one with many. Steps, grain boundaries, dirt, later reactions, the precursor's decomposition in the gas and the growth of nuclei are left out, so a ratio of first steps' rates isn't a film's selectivity. This method's transition states missed our check against measurements: r²SCAN+rVV10 put 18 of 19, mostly of small molecules on silicon and metals, lower against the gas than experiments do, and was off by 0.38 eV on average (76% of their mean size, or 3.7 decades in a rate at 250 °C), and rev-vdW-DF2 by 0.30 eV (59%). A second check judged r²SCAN+rVV10's mean errors by pass marks that we fixed beforehand. Its measurements are mostly of small molecules, and its desorptions mostly of weakly bound ones, near 200 K. The 55 free-energy barriers to desorption from metals were 22% off, mostly too high, which passes, but is no better than guessing one value for all (rev-vdW-DF2 was 30% off, mostly too low, and misses). Without Au and Ag r²SCAN+rVV10's error is 32%, which would miss. The 31 on bare oxides and graphite were 18% off, which passes (rev-vdW-DF2 was 29% off, and misses). The 20 prefactors of desorption were 1.5 decades off, mostly too high, which only just passes, but is no better than guessing one value for all. The 16 free-energy barriers to a first reaction on metals were 26% off, mostly too low, which misses (rev-vdW-DF2 was 26% off, mostly too low, and misses). The 14 free-energy barriers to a layer's decomposition on metals were 51% off, mostly too high, which misses, and is no better than guessing one value for all (rev-vdW-DF2 was 50% off, and misses). The worst was four times too high, in a perfect layer that left its fragments no free site, and 3 more layers gave no value. The 10 chances that a precursor reacts at a collision were 4.2 decades off, too high in 8, which misses, and is no better than guessing one value for all (rev-vdW-DF2 was 4.0 decades off, too high in 8, and misses). About half of those references are our estimates from the dose that saturates a face, whereas the calculation is for its best site. The 12 chances that H₂ or CH₄ reacts at a collision with a metal were 1.6 decades off, too high in 12, which passes (rev-vdW-DF2 was 1.0 decades off, too high in 10, and passes). The 43 full layers' densities were 27% off, which misses. On metals the outcome was right for 42 of 43 molecules that react on heating, and 18 of 27 that leave whole, which misses. Another 5 of its slowest cases hadn't ended. No rate was checked for a precursor of Mo, Ru or Hf, on a native oxide, or for any precursor on a layer. The SiO₂ slab isn't in its lowest form. The values here count from the slab as it was prepared, unless they say otherwise.", "definitions": "Energies are electronic ones, in eV, with no zero-point term. A binding energy, a top and a reaction energy count from the surface and the molecule apart, and are negative where they lie lower. A reaction's top is its highest saddle, or what stands in for one, and its products may lie higher still. Its barrier is that top above the whole molecule's bound state, as it's given. No barrier was searched between that state and the gas or a path's start, so the desorption barrier is taken as the binding's size. A reaction's values are those of the site where its path was followed, and its product may lie lower at another. A table of the fastest reaction's rates takes each method's own fastest at each temperature. But on a layer each reaction's way in from the gas was followed too, and gives the top where it's the harder step. A layer's loss counts from the intact layer, with any co-reactant apart. It's that of one of the better-held molecules, so a weaker one may go sooner, and the last ones later. A method that has no value for it is given r²SCAN+rVV10's in the fates. Those and the uptakes are a freshly dosed layer's, before any co-reactant. A star marks what is bound to the surface, and ·H a molecule or ligand that has taken up a hydrogen.", "rates": {"about": "Rates are by transition-state theory, from each named method's energies on r²SCAN+rVV10's structures, with a value for each temperature. The spread is the range of the methods' logarithms. rev-vdW-DF2 and optB88-vdW are close kin, so their agreement shows little. Gases are ideal, with their translation, rigid rotation, symmetry number and spin. Calculated vibrations are r²SCAN+rVV10's harmonic ones, of the whole molecule and of the surface's light atoms that it engages. A small imaginary one counts as real, and any under 50 cm⁻¹ is raised to that. Vibrations from the clean face are r²SCAN+rVV10's harmonic ones for the same sort of state without the inhibitor, so they leave out any entropy that crowding takes. Estimated vibrations come from a rule of ours, which turns a gas's rigid motions into soft vibrations and is fitted to calculated ones, so their prefactors are only typical ones. On 919 calculated states, most of them outside that fit, it misses the free energy's thermal part by 12% on average (about 13-fold in a rate at 280 °C), and by far more with bulky ligands, so it's shifted to match a like calculated state where there is one. Every site is taken to cover 0.2 nm², to match the calculated one, to ignore its neighbours and to trap each molecule that strikes it while it's empty. Desorption follows from that by detailed balance. “At once” marks a constant over kT/h, about 10¹³ s⁻¹, where this theory fails and no spread is given. A reaction's rate is how fast an unreacted site is converted for good, if that were its only reaction. A product can fall back until its by-product leaves, or until a further step uses it up, which is assumed to take a second. Only the time that a site spends unreacted is counted, so a rate can exceed that step's. A layer's group that leaves as a molecule counts as lost only once it's in the gas. An H atom that splits off an arriving molecule on a metal is assumed not to return. The rate includes the wait for a molecule, so it can't exceed the collisions, and methods that all reach that limit may still differ on the barrier. Tunnelling, other conformers and a weakly bound molecule's free gliding are left out, so the spread isn't the whole error. These are single steps on an ideal face, and not rates of growth.", "celsius": [150, 250, 350], "pressures_Pa": {"precursor": 10, "inhibitor": 100, "co-reactant": 100}}, "surfaces": {"W(110)": {"is": "bare W(110)", "work_function_eV": {"r²SCAN+rVV10": 4.99}}, "SiO₂": {"is": "amorphous SiO₂ with 4.1 OH per nm²", "note": "This is one patch of 1.5 nm² of one glass, whose sites differ from each other and from other patches'. It has strained small rings, and hollows about 5 Å deep.", "slab's_band_edges_from_the_vacuum_eV": {"r²SCAN+rVV10": {"highest_filled": -8.15, "lowest_empty": -1.93}, "HSE06-D3(BJ)": {"highest_filled": -9.09, "lowest_empty": -1.75}}}}, "precursor_on_the_clean_surfaces": {"W(110)": {"cell": "1.13 nm², 64 atoms before the gas, 3×3 k-points and 510 eV", "whole_molecule": {"held_by": "4 bonds between its Hf and the face's W and 3 bonds between its Cl and the face's W", "shortest_distances_Å": {"its Hf to the face's W": 2.76, "its Cl to the face's W": 2.51}, "its_most_stretched_bond": "Hf–Cl, by 10%", "bader_charge_of_the_bound_molecule_e": -0.65, "binding_energy_eV": {"r²SCAN+rVV10": -3.09, "rev-vdW-DF2": -2.74, "optB88-vdW": -2.7, "spread": "0.39 eV (13%)"}, "vibrations": "calculated", "desorption": {"log10_prefactor_per_second_at_250_C": 17.4, "log10_rate_constant_per_second": {"r²SCAN+rVV10": [-18.1, -11.3, -6.7], "rev-vdW-DF2": [-14.0, -8.0, -3.9], "optB88-vdW": [-13.5, -7.6, -3.6], "spread": [4.6, 3.7, 3.1]}}}, "fastest_reaction_by_r²SCAN+rVV10_at_250_C": {"equation": "HfCl₄ → HfCl₃* + Cl*", "doubts": ["Some of these results are doubtful; see the notes after them."], "sort": "scission of its Hf–Cl bond", "lengths_at_its_top_Å": {"Hf–Cl, parting": 3.27}, "bader_charge_of_the_gas's_atoms_at_its_end_e": -1.16, "barrier_eV": {"r²SCAN+rVV10": 0.07, "rev-vdW-DF2": 0.12, "optB88-vdW": 0.26, "spread": "0.19 eV"}, "top_eV": {"r²SCAN+rVV10": -3.02, "rev-vdW-DF2": -2.62, "optB88-vdW": -2.44, "spread": "0.58 eV (19%)"}, "reaction_energy_eV": {"rev-vdW-DF2": -2.66, "optB88-vdW": -2.48}, "vibrations": "calculated", "log10_prefactor_per_second_at_250_C": 12.2, "notes_on_the_results": {"doubts": ["By r²SCAN+rVV10 at 250 °C its product mostly falls back, so its rate rests on the assumed further step, and would be higher if that is quicker, as when its parts move apart on the metal or one of them desorbs."]}}, "log10_rate_of_the_fastest_reaction_per_site_per_second": {"r²SCAN+rVV10": [-0.8, -0.7, -0.6], "rev-vdW-DF2": [-1.3, -1.1, -1.0], "optB88-vdW": [-3.1, -2.6, -2.2], "spread": [2.3, 1.9, 1.6]}}, "SiO₂": {"cell": "1.45 nm², 101 atoms before the gas, 1×1 k-points and 540 eV", "whole_molecule": {"held_by": "2 bonds between its Hf and the face's O and 2 hydrogen bonds between its Cl and the face's H", "shortest_distances_Å": {"its Hf to the face's O": 2.32, "its Cl to the face's H": 2.36}, "its_most_stretched_bond": "Hf–Cl, by 6%", "bader_charge_of_the_bound_molecule_e": -0.04, "binding_energy_eV": {"r²SCAN+rVV10": -1.32, "rev-vdW-DF2": -1.03, "optB88-vdW": -1.28, "HSE06-D3(BJ)": -1.36, "ωB97M-V": -1.44, "spread": "0.41 eV (31%)"}, "vibrations": "calculated", "desorption": {"log10_prefactor_per_second_at_250_C": 17.4, "log10_rate_constant_per_second": {"r²SCAN+rVV10": [3.0, 5.7, 7.6], "rev-vdW-DF2": [6.4, 8.5, 9.9], "optB88-vdW": [3.5, 6.2, 8.0], "HSE06-D3(BJ)": [2.5, 5.4, 7.3], "ωB97M-V": [1.6, 4.6, 6.7], "spread": [4.8, 3.9, 3.2]}}}, "fastest_reaction_by_r²SCAN+rVV10_at_250_C": {"equation": "O–H* + HfCl₄ → O–HfCl₃* + HCl", "sort": "exchange of its Cl with the face's O–H", "lengths_at_its_top_Å": {"O–H, parting": 1.39, "H–Cl, forming": 1.43, "Hf–O, forming": 2.1}, "barrier_eV": {"r²SCAN+rVV10": 0.59, "rev-vdW-DF2": 0.57, "optB88-vdW": 0.59, "HSE06-D3(BJ)": 0.63, "ωB97M-V": 0.72, "spread": "0.15 eV (25%)"}, "top_eV": {"r²SCAN+rVV10": -0.73, "rev-vdW-DF2": -0.47, "optB88-vdW": -0.69, "HSE06-D3(BJ)": -0.73, "ωB97M-V": -0.72, "spread": "0.26 eV (36%)"}, "reaction_energy_with_the_by_product_in_the_gas_eV": {"r²SCAN+rVV10": -0.56, "rev-vdW-DF2": -0.43, "optB88-vdW": -0.59, "HSE06-D3(BJ)": -0.66, "ωB97M-V": -0.67, "spread": "0.24 eV (43%)"}, "desorption_barrier_of_the_by_product_eV": {"r²SCAN+rVV10": 0.5, "rev-vdW-DF2": 0.4, "optB88-vdW": 0.49, "HSE06-D3(BJ)": 0.43, "ωB97M-V": 0.49, "spread": "0.10 eV (20%)"}, "vibrations": "calculated", "log10_prefactor_per_second_at_250_C": 12.5}, "log10_rate_of_the_fastest_reaction_per_site_per_second": {"r²SCAN+rVV10": [4.2, 4.1, 4.0], "rev-vdW-DF2": [4.1, 3.7, 3.1], "optB88-vdW": [4.2, 4.1, 4.0], "HSE06-D3(BJ)": [4.2, 4.1, 4.0], "ωB97M-V": [4.1, 4.1, 4.0], "spread": [0.1, 0.4, 0.9]}}}, "inhibitor_on_the_clean_surfaces": {"W(110)": {"cell": "1.13 nm², 64 atoms before the gas, 3×3 k-points and 510 eV", "whole_molecule": {"held_by": "8 bonds between its C and the face's W and 4 bonds between its N and the face's W", "shortest_distances_Å": {"its C to the face's W": 2.2, "its N to the face's W": 2.17}, "its_most_stretched_bond": "N–N, by 13%", "bader_charge_of_the_bound_molecule_e": -1.95, "binding_energy_eV": {"r²SCAN+rVV10": -4.29, "rev-vdW-DF2": -3.74, "optB88-vdW": -3.42, "spread": "0.87 eV (20%)"}, "vibrations": "calculated", "desorption": {"log10_prefactor_per_second_at_250_C": 19.8, "log10_rate_constant_per_second": {"r²SCAN+rVV10": [-32.0, -22.1, -15.4], "rev-vdW-DF2": [-25.4, -16.8, -10.9], "optB88-vdW": [-21.7, -13.7, -8.4], "spread": [10.3, 8.4, 7.0]}}}, "fastest_reaction_by_r²SCAN+rVV10_at_250_C": {"equation": "benzotriazole → C₆H₅N₃*, with its ring open", "sort": "scission of its N–N bond", "lengths_at_its_top_Å": {"N–N, parting": 1.84}, "bader_charge_of_the_gas's_atoms_at_its_end_e": -2.5, "barrier_eV": {"r²SCAN+rVV10": 0.13, "rev-vdW-DF2": 0.08, "optB88-vdW": 0.05, "spread": "0.08 eV (62%)"}, "top_eV": {"r²SCAN+rVV10": -4.16, "rev-vdW-DF2": -3.66, "optB88-vdW": -3.37, "spread": "0.79 eV (19%)"}, "vibrations": "calculated", "log10_prefactor_per_second_at_250_C": 13.3}, "log10_rate_of_the_fastest_reaction_per_site_per_second": {"r²SCAN+rVV10": [5.4, 5.3, 5.3], "rev-vdW-DF2": [5.4, 5.3, 5.3], "optB88-vdW": [5.4, 5.3, 5.3], "spread": [0.0, 0.0, 0.0]}, "other_reactions": [{"equation": "benzotriazole → C₆H₄N₃* + H*, by C–H scission", "r²SCAN+rVV10": {"top_eV": -3.6}}]}, "SiO₂": {"cell": "1.45 nm², 101 atoms before the gas, 1×1 k-points and 540 eV", "whole_molecule": {"held_by": "2 hydrogen bonds between its N and the face's H", "shortest_distances_Å": {"its N to the face's H": 1.7}, "bader_charge_of_the_bound_molecule_e": 0.1, "binding_energy_eV": {"r²SCAN+rVV10": -1.44, "rev-vdW-DF2": -1.39, "optB88-vdW": -1.66, "HSE06-D3(BJ)": -1.55, "ωB97M-V": -1.43, "spread": "0.27 eV (19%)"}, "vibrations": "calculated", "desorption": {"log10_prefactor_per_second_at_250_C": 18.7, "log10_rate_constant_per_second": {"r²SCAN+rVV10": [2.7, 5.8, 7.9], "rev-vdW-DF2": [3.4, 6.4, 8.3], "optB88-vdW": [0.2, 3.7, 6.1], "HSE06-D3(BJ)": [1.4, 4.8, 7.0], "ωB97M-V": [2.9, 5.9, 8.0], "spread": [3.2, 2.7, 2.2]}}}, "fastest_reaction_by_r²SCAN+rVV10_at_250_C": {"equation": "OH* + benzotriazole → C₆H₄N₃* + H₂O", "sort": "condensation of its N–H with the face's O–H group", "lengths_at_its_top_Å": {"N–H, parting": 1.22, "Si–O, parting": 1.82, "H–O, forming": 1.28, "Si–N, forming": 1.91}, "barrier_eV": {"r²SCAN+rVV10": 1.35, "rev-vdW-DF2": 1.3, "optB88-vdW": 1.41, "HSE06-D3(BJ)": 1.45, "ωB97M-V": 1.49, "spread": "0.19 eV (14%)"}, "top_eV": {"r²SCAN+rVV10": -0.09, "rev-vdW-DF2": -0.09, "optB88-vdW": -0.25, "HSE06-D3(BJ)": -0.1, "ωB97M-V": 0.06, "spread": "0.31 eV"}, "reaction_energy_with_the_by_product_in_the_gas_eV": {"r²SCAN+rVV10": 0.19, "rev-vdW-DF2": 0.13, "optB88-vdW": -0.02, "HSE06-D3(BJ)": 0.1, "ωB97M-V": 0.19, "spread": "0.21 eV (111%)"}, "desorption_barrier_of_the_by_product_eV": {"r²SCAN+rVV10": 0.6, "rev-vdW-DF2": 0.55, "optB88-vdW": 0.6, "HSE06-D3(BJ)": 0.57, "ωB97M-V": 0.56, "spread": "0.05 eV (8%)"}, "vibrations": "calculated", "log10_prefactor_per_second_at_250_C": 12.7}, "log10_rate_of_the_fastest_reaction_per_site_per_second": {"r²SCAN+rVV10": [-2.5, -0.2, -0.2], "rev-vdW-DF2": [-1.8, -0.1, -0.2], "optB88-vdW": [-3.2, -0.2, 1.0], "HSE06-D3(BJ)": [-3.7, -0.7, -0.1], "ωB97M-V": [-4.2, -1.6, -1.4], "spread": [2.4, 1.5, 2.4]}, "other_reactions": [{"equation": "benzotriazole → C₆H₄N₃* + H*, by N–H scission, opening one of the face's Si–O bonds", "r²SCAN+rVV10": {"top_eV": 0.41}, "notes_on_the_results": {"doubts": ["At 250 °C its product mostly falls back."]}}]}}, "inhibitor_layers": {"W(110)": {"form": "a layer of C₆H₅N₃ from benzotriazole, held by N–W and C–W bonds (benzotriazole → C₆H₅N₃*)", "molecules_in_the_cell": 3, "molecules_per_nm2": 2.0, "height_Å": 3.4, "bonds_to_the_face": {"C–W": {"for_each_molecule": 7.0, "mean_Å": 2.44}, "N–W": {"for_each_molecule": 6.0, "mean_Å": 2.15}}, "share_of_the_face_hidden_from_above": 0.83, "widest_opening_from_above_Å": 2.2, "widest_opening_with_one_missing_Å": 6.3, "energy_of_adding_the_first_eV": {"r²SCAN+rVV10": -6.11, "rev-vdW-DF2": -5.5, "optB88-vdW": -5.25, "spread": "0.86 eV (14%)"}}, "SiO₂": {"form": "a layer of C₆H₄N₃ from benzotriazole, held by N–Si bonds, in place of some of the face's OH (benzotriazole + OH* → C₆H₄N₃* + H₂O)", "molecules_in_the_cell": 3, "molecules_per_nm2": 2.1, "height_Å": 3.6, "bonds_to_the_face": {"N–Si": {"for_each_molecule": 1.0, "mean_Å": 1.79}}, "hydrogen_bonds": {"the face's O–H to its N": {"for_each_molecule": 1.0, "mean_Å": 1.79}}, "share_of_the_face_hidden_from_above": 0.64, "widest_opening_from_above_Å": 4.7, "widest_opening_with_one_missing_Å": 5.4, "face's_protons_left_in_the_cell": {"O–H": 3}, "energy_of_adding_the_first_eV": {"r²SCAN+rVV10": 0.12, "rev-vdW-DF2": 0.11, "optB88-vdW": -0.05, "HSE06-D3(BJ)": 0.04, "ωB97M-V": 0.16, "spread": "0.21 eV (175%)"}, "loss_by_heat": {"equation": "C₆H₄N₃* + H* → benzotriazole", "doubts": ["Some of these results are doubtful; see the notes after them."], "top_eV": {"r²SCAN+rVV10": 1.81, "rev-vdW-DF2": 1.76, "optB88-vdW": 1.8, "HSE06-D3(BJ)": 1.97, "ωB97M-V": 1.84, "spread": "0.21 eV (12%)"}, "note": "In r²SCAN+rVV10 its top is crossed far faster than this, and the rate is set by the escape of what leaves.", "reaction_energy_with_the_by_product_adsorbed_eV": {"r²SCAN+rVV10": 1.84, "rev-vdW-DF2": 1.77, "optB88-vdW": 1.77, "HSE06-D3(BJ)": 1.94, "ωB97M-V": 1.64, "spread": "0.30 eV (16%)"}, "reaction_energy_with_the_by_product_in_the_gas_eV": {"r²SCAN+rVV10": 2.76, "rev-vdW-DF2": 2.63, "optB88-vdW": 2.88, "HSE06-D3(BJ)": 2.94, "ωB97M-V": 2.63, "spread": "0.31 eV (11%)"}, "vibrations": "calculated", "log10_rate_per_molecule_per_second": {"r²SCAN+rVV10": [-13.6, -7.5, -3.4], "rev-vdW-DF2": [-12.1, -6.3, -2.4], "optB88-vdW": [-15.0, -8.6, -4.4], "HSE06-D3(BJ)": [-15.7, -9.3, -4.9], "ωB97M-V": [-12.1, -6.3, -2.4], "spread": [3.6, 3.0, 2.5]}, "notes_on_the_results": {"doubts": ["One of its bonds parts where no saddle was located, so its saddle is that of another stage.", "The layer is crowded, in that its weakest molecule gains 0.4 eV less than a lone one in r²SCAN+rVV10. Any one molecule's loss can relieve that, so a fast loss may only thin the layer."]}}, "loss_by_H₂O": {"equation": "C₆H₄N₃* + H₂O → benzotriazole + OH*", "doubts": ["Some of these results are doubtful; see the notes after them."], "top_eV": {"r²SCAN+rVV10": -0.06, "rev-vdW-DF2": 0.02, "optB88-vdW": 0.04, "HSE06-D3(BJ)": 0.07, "ωB97M-V": 0.09, "spread": "0.15 eV"}, "reaction_energy_with_the_by_product_in_the_gas_eV": {"r²SCAN+rVV10": -0.25, "rev-vdW-DF2": -0.22, "optB88-vdW": -0.03, "HSE06-D3(BJ)": -0.17, "ωB97M-V": -0.21, "spread": "0.22 eV (88%)"}, "vibrations": "calculated", "log10_rate_per_molecule_per_second": {"r²SCAN+rVV10": [2.3, 2.2, 2.1], "rev-vdW-DF2": [1.4, 1.4, 1.4], "optB88-vdW": [1.1, 1.2, 1.3], "HSE06-D3(BJ)": [0.9, 1.0, 1.1], "ωB97M-V": [0.6, 0.8, 0.9], "spread": [1.7, 1.4, 1.2]}, "notes_on_the_results": {"doubts": ["A stretch of its way has no located saddle, and a higher one may lie there.", "The layer is crowded, in that its weakest molecule gains 0.4 eV less than a lone one in r²SCAN+rVV10. Any one molecule's loss can relieve that, so a fast loss may only thin the layer."]}}, "notes_on_the_results": {"doubts": ["At 200 °C, with the inhibitor at 100 Pa and what it gives off at 0.1 Pa, this layer's free energy is about 0.7 eV a cell above that of the clean face, by r²SCAN+rVV10 and a lone molecule's thermal terms. So it would fill only with more of the inhibitor, or less of that gas."]}}}, "precursor_on_a_full_layer": {"W(110)": {"cell": "1.48 nm², with 126 atoms in the slab and its layer, 2×2 k-points and a cutoff of 510 eV", "whole_molecule": {"held_by": "bonding of its Hf to an inhibitor's N and hydrogen bonding of its Cl to an inhibitor's H", "shortest_distances_Å": {"its Cl to an inhibitor's H": 2.3, "its Hf to an inhibitor's N": 2.18}, "height_of_its_Hf_above_the_undisturbed_layer's_highest_heavy_atom_Å": -0.1, "bader_charge_of_the_bound_molecule_e": -0.23, "binding_energy_eV": {"r²SCAN+rVV10": -1.43, "rev-vdW-DF2": -1.16, "optB88-vdW": -1.38, "spread": "0.27 eV (19%)"}, "vibrations": "estimated", "desorption": {"log10_prefactor_per_second_at_250_C": 18.3, "log10_rate_constant_per_second": {"r²SCAN+rVV10": [2.0, 5.1, 7.2], "rev-vdW-DF2": [5.2, 7.7, 9.4], "optB88-vdW": [2.5, 5.6, 7.6], "spread": [3.2, 2.6, 2.2]}}}, "fastest_reaction_by_r²SCAN+rVV10_at_250_C": {"equation": "HfCl₄ → HfCl₃* + Cl*", "sort": "scission of its Hf–Cl bond", "lengths_at_its_top_Å": {"Hf–Cl, parting": 2.65}, "barrier_eV": {"r²SCAN+rVV10": 0.26, "rev-vdW-DF2": 0.27, "optB88-vdW": 0.31, "spread": "0.05 eV (19%)"}, "top_eV": {"r²SCAN+rVV10": -1.17, "rev-vdW-DF2": -0.89, "optB88-vdW": -1.07, "spread": "0.28 eV (24%)"}, "reaction_energy_eV": {"r²SCAN+rVV10": -1.96, "rev-vdW-DF2": -1.69, "optB88-vdW": -1.81, "spread": "0.27 eV (14%)"}, "vibrations": "from the clean face and estimated", "log10_prefactor_per_second_at_250_C": 13.1}, "log10_rate_of_the_fastest_reaction_per_site_per_second": {"r²SCAN+rVV10": [4.2, 3.8, 1.3], "rev-vdW-DF2": [4.1, 1.5, -0.9], "optB88-vdW": [4.1, 2.7, 0.1], "spread": [0.1, 2.3, 2.2]}, "other_reactions": [{"equation": "[C₆H₄N₃]H* + HfCl₄ → [C₆H₄N₃]HfCl₃* + HCl, where the inhibitor's group is in square brackets", "doubts": ["Some of these results are doubtful; see the notes after them."], "r²SCAN+rVV10": {"top_eV": 0.09, "reaction_energy_with_the_by_product_in_the_gas_eV": 0.17}, "notes_on_the_results": {"doubts": ["Its saddle wasn't followed down to the reactants and the products."]}}]}, "SiO₂": {"note": "These take the layer as given, though r²SCAN+rVV10 doesn't show it to stay at 150 °C.", "cell": "1.45 nm², with 134 atoms in the slab and its layer, 1×1 k-points and a cutoff of 540 eV", "whole_molecule": {"held_by": "bonding of its Hf to the face's O", "shortest_distances_Å": {"its Hf to the face's O": 2.29}, "height_of_its_Hf_above_the_undisturbed_layer's_highest_heavy_atom_Å": -0.9, "bader_charge_of_the_bound_molecule_e": -0.05, "binding_energy_eV": {"r²SCAN+rVV10": -1.13, "rev-vdW-DF2": -0.91, "optB88-vdW": -1.17, "HSE06-D3(BJ)": -1.18, "ωB97M-V": -1.22, "spread": "0.31 eV (27%)"}, "vibrations": "estimated", "desorption": {"log10_prefactor_per_second_at_250_C": 17.3, "log10_rate_constant_per_second": {"r²SCAN+rVV10": [3.7, 6.3, 8.1], "rev-vdW-DF2": [6.4, 8.5, 9.9], "optB88-vdW": [3.2, 5.9, 7.7], "HSE06-D3(BJ)": [3.1, 5.9, 7.7], "ωB97M-V": [2.7, 5.5, 7.4], "spread": [3.7, 3.0, 2.5]}}}, "fastest_reaction_by_r²SCAN+rVV10_at_250_C": {"equation": "O–H* + HfCl₄ → O–HfCl₃* + HCl", "sort": "exchange of its Cl with the face's O–H", "lengths_at_its_top_Å": {"O–H, parting": 1.27, "H–Cl, forming": 1.5, "Hf–O, forming": 2.03}, "barrier_eV": {"r²SCAN+rVV10": 0.86, "rev-vdW-DF2": 0.81, "optB88-vdW": 0.84, "HSE06-D3(BJ)": 0.85, "ωB97M-V": 0.95, "spread": "0.14 eV (16%)"}, "top_eV": {"r²SCAN+rVV10": -0.28, "rev-vdW-DF2": -0.1, "optB88-vdW": -0.33, "HSE06-D3(BJ)": -0.33, "ωB97M-V": -0.27, "spread": "0.23 eV (82%)"}, "reaction_energy_with_the_by_product_in_the_gas_eV": {"r²SCAN+rVV10": -0.11, "rev-vdW-DF2": 0.0, "optB88-vdW": -0.18, "HSE06-D3(BJ)": -0.24, "ωB97M-V": -0.27, "spread": "0.27 eV (245%)"}, "desorption_barrier_of_the_by_product_eV": {"r²SCAN+rVV10": 0.21, "rev-vdW-DF2": 0.14, "optB88-vdW": 0.21, "HSE06-D3(BJ)": 0.15, "ωB97M-V": 0.13, "spread": "0.08 eV (38%)"}, "vibrations": "calculated and from the clean face and estimated", "log10_prefactor_per_second_at_250_C": 13.1}, "log10_rate_of_the_fastest_reaction_per_site_per_second": {"r²SCAN+rVV10": [2.5, 2.4, 2.1], "rev-vdW-DF2": [1.0, 0.8, 0.7], "optB88-vdW": [2.9, 3.1, 2.7], "HSE06-D3(BJ)": [2.8, 3.0, 2.6], "ωB97M-V": [1.9, 2.7, 2.2], "spread": [1.9, 2.3, 2.0]}, "other_reactions": [{"equation": "[C₆H₄N₃]* + HfCl₄ → Cl* + [C₆H₄N₃]HfCl₃, where the inhibitor's group is in square brackets", "doubts": ["Some of these results are doubtful; see the notes after them."], "r²SCAN+rVV10": {"top_eV": 0.42, "reaction_energy_with_the_by_product_in_the_gas_eV": 0.57}, "notes_on_the_results": {"doubts": ["Its saddle wasn't followed down to the reactants and the products."]}}]}}, "precursor_on_a_layer_with_one_molecule_missing": {"W(110)": {"cell": "1.48 nm², with 112 atoms in the slab and its layer, 2×2 k-points and a cutoff of 510 eV", "not_searched": ["No further reaction was searched, since in the learned potential the precursor reacts freely with the face itself."], "whole_molecule": {"held_by": "bonding of its Hf to the face's W and bonding of its Cl to the face's W", "shortest_distances_Å": {"its Cl to the face's W": 2.52, "its Hf to the face's W": 2.73}, "height_of_its_Hf_above_the_undisturbed_layer's_highest_heavy_atom_Å": 0.1, "bader_charge_of_the_bound_molecule_e": -0.78, "binding_energy_eV": {"r²SCAN+rVV10": -3.23, "rev-vdW-DF2": -2.88, "optB88-vdW": -2.9, "spread": "0.35 eV (11%)"}, "vibrations": "estimated", "desorption": {"log10_prefactor_per_second_at_250_C": 18.3, "log10_rate_constant_per_second": {"r²SCAN+rVV10": [-19.4, -12.2, -7.3], "rev-vdW-DF2": [-15.3, -8.8, -4.5], "optB88-vdW": [-15.5, -9.1, -4.7], "spread": [4.1, 3.4, 2.8]}}}, "fastest_reaction_by_r²SCAN+rVV10_at_250_C": {"equation": "HfCl₄ → HfCl₃* + Cl*", "doubts": ["Some of these results are doubtful; see the notes after them."], "sort": "scission of its Hf–Cl bond", "lengths_at_its_top_Å": {"Hf–Cl, parting": 3.3}, "barrier_eV": {"r²SCAN+rVV10": 0.45, "rev-vdW-DF2": 0.42, "optB88-vdW": 0.45, "spread": "0.03 eV (7%)"}, "top_eV": {"r²SCAN+rVV10": -2.78, "rev-vdW-DF2": -2.45, "optB88-vdW": -2.45, "spread": "0.33 eV (12%)"}, "reaction_energy_eV": {"r²SCAN+rVV10": -2.83, "rev-vdW-DF2": -2.47, "optB88-vdW": -2.45, "spread": "0.38 eV (13%)"}, "vibrations": "from the clean face and estimated", "log10_prefactor_per_second_at_250_C": 13.1, "notes_on_the_results": {"doubts": ["By r²SCAN+rVV10 at 250 °C its product mostly falls back, so its rate rests on the assumed further step, and would be higher if that is quicker, as when its parts move apart on the metal or one of them desorbs."]}}, "log10_rate_of_the_fastest_reaction_per_site_per_second": {"r²SCAN+rVV10": [-4.8, -3.8, -3.1], "rev-vdW-DF2": [-4.9, -3.9, -3.2], "optB88-vdW": [-5.4, -4.3, -3.5], "spread": [0.6, 0.5, 0.4]}}, "SiO₂": {"note": "These take the layer as given, though r²SCAN+rVV10 doesn't show it to stay at 150 °C.", "cell": "1.45 nm², with 123 atoms in the slab and its layer, 1×1 k-points and a cutoff of 540 eV", "whole_molecule": {"held_by": "bonding of its Hf to the face's O, bonding of its Hf to an inhibitor's N and hydrogen bonding of its Cl to the face's H", "shortest_distances_Å": {"its Cl to the face's H": 2.26, "its Hf to an inhibitor's N": 2.56, "its Hf to the face's O": 2.27}, "height_of_its_Hf_above_the_undisturbed_layer's_highest_heavy_atom_Å": -0.3, "bader_charge_of_the_bound_molecule_e": -0.07, "binding_energy_eV": {"r²SCAN+rVV10": -1.45, "rev-vdW-DF2": -1.15, "optB88-vdW": -1.38, "HSE06-D3(BJ)": -1.42, "ωB97M-V": -1.56, "spread": "0.41 eV (28%)"}, "vibrations": "estimated", "desorption": {"log10_prefactor_per_second_at_250_C": 17.1, "log10_rate_constant_per_second": {"r²SCAN+rVV10": [0.0, 3.3, 5.5], "rev-vdW-DF2": [3.5, 6.1, 7.9], "optB88-vdW": [0.8, 3.9, 6.0], "HSE06-D3(BJ)": [0.3, 3.5, 5.7], "ωB97M-V": [-1.3, 2.2, 4.6], "spread": [4.8, 3.9, 3.3]}}}, "fastest_reaction_by_r²SCAN+rVV10_at_250_C": {"equation": "O–H* + HfCl₄ → O–HfCl₃* + HCl", "sort": "exchange of its Cl with the face's O–H", "lengths_at_its_top_Å": {"O–H, parting": 1.49, "H–Cl, forming": 1.38, "Hf–O, forming": 2.04}, "barrier_eV": {"r²SCAN+rVV10": 1.21, "rev-vdW-DF2": 1.13, "optB88-vdW": 1.19, "HSE06-D3(BJ)": 1.27, "ωB97M-V": 1.28, "spread": "0.15 eV (12%)"}, "top_eV": {"r²SCAN+rVV10": -0.24, "rev-vdW-DF2": -0.02, "optB88-vdW": -0.19, "HSE06-D3(BJ)": -0.16, "ωB97M-V": -0.28, "spread": "0.26 eV (108%)"}, "reaction_energy_with_the_by_product_in_the_gas_eV": {"r²SCAN+rVV10": -0.45, "rev-vdW-DF2": -0.32, "optB88-vdW": -0.51, "HSE06-D3(BJ)": -0.49, "ωB97M-V": -0.62, "spread": "0.30 eV (67%)"}, "desorption_barrier_of_the_by_product_eV": "The products lie under 0.1 eV higher apart than where the path ended, which may be a strained state.", "vibrations": "calculated and from the clean face and estimated", "log10_prefactor_per_second_at_250_C": 13.1, "notes_on_the_results": {"doubts": ["The search met a form of the layer that lies 0.20 eV below the one that it was given, and its energies count from that."]}}, "log10_rate_of_the_fastest_reaction_per_site_per_second": {"r²SCAN+rVV10": [-1.2, 1.5, 2.0], "rev-vdW-DF2": [-0.3, 0.3, 0.3], "optB88-vdW": [-1.0, 1.5, 1.6], "HSE06-D3(BJ)": [-1.8, 0.9, 1.3], "ωB97M-V": [-2.0, 0.9, 2.2], "spread": [1.7, 1.2, 1.9]}, "other_reactions": [{"equation": "[C₆H₄N₃]* + HfCl₄ → Cl* + [C₆H₄N₃]HfCl₃, where the inhibitor's group is in square brackets", "doubts": ["Some of these results are doubtful; see the notes after them."], "r²SCAN+rVV10": {"top_eV": 0.24, "reaction_energy_with_the_by_product_in_the_gas_eV": 0.69}, "notes_on_the_results": {"doubts": ["Its saddle wasn't followed down to the reactants and the products.", "The search met a form of the layer that lies 0.20 eV below the one that it was given, and its energies count from that."]}}], "notes_on_the_results": {"doubts": ["The search met a form of the layer that lies 0.20 eV below the one that it was given, and its energies count from that."]}}}, "comparison": {"about": "These are calculated steps on ideal slabs, and no forecast of whether or where a film grows, even where the methods agree. A rule that we built on such steps called 22 of 50 published cases of selective deposition rightly (44%), where always saying “no selectivity” gets 25. What follows comes from the same states as the rates above. The precursor's uptake is how often an empty site gains it for at least a second. Where the bound molecule stays that long, every collision is assumed to count, less any that a calculated saddle before that state turns back. Otherwise it's the collisions times the chance of its likeliest reaction that leaves its central atom there. It has a range where a product can fall back or carry that atom off, or where the whole molecule, if it ignored its neighbours, would fill most sites but leaves within a second, as the further step that uses that state up takes a second or no time. Where r²SCAN+rVV10 has a by-product leave within that second, its calculated exit is the further step, and gives no range. By our own criterion the inhibitor stays where a lone molecule takes the layer's form within 100 s at 100 Pa, and then can't return to the gas within a second. A form that loses an H to a metal, or an acidic one to a bare metallic nitride's N or a metal's adsorbed O (whose hop to the metal is assumed), stays instead unless it's over 0.2 eV uphill in free energy, with that H adsorbed or gone as H₂ at 0.1 Pa, and always where we lack the H's energy. The layer is then taken to be complete, unless heat removes one of its molecules, or takes one over the top of a scission on a metal (other than a β hydrogen's), within a second, which may only thin it, and the precursor then has no rate. Nor has it where a form that wouldn't last crosses such a top, or loses one of two fragments other than H, sooner than it returns to the gas. Otherwise, where no form stays the surface is taken to be clean, though a few molecules may still break there, and where only another form does, whose layer wasn't calculated, the precursor has no rate. A layer is full by our own cut-off on what a further molecule gains, and a missing molecule's site is as it was before the inhibitor came. Further bonds, cross-links and reactions of a molecule's leftover ligands are left out, and only a few sorts of loss were searched. A form that has given off a by-product is assumed not to return, though on a hydroxylated oxide it might, by taking a neighbouring OH's proton.", "the_inhibitor's_fate": {"W(110)": {"note": "These leave out its decomposition, which has no calculated rate.", "r²SCAN+rVV10": ["stays unless it decomposes", "stays unless it decomposes", "stays unless it decomposes"], "rev-vdW-DF2": ["stays unless it decomposes", "stays unless it decomposes", "stays unless it decomposes"], "optB88-vdW": ["stays unless it decomposes", "stays unless it decomposes", "stays unless it decomposes"]}, "SiO₂": {"r²SCAN+rVV10": ["reacts too slowly to stay", "stays only if its by-product can't return", "stays only if its by-product can't return"], "rev-vdW-DF2": ["stays only if its by-product can't return", "stays only if its by-product can't return", "stays only if its by-product can't return"], "optB88-vdW": ["reacts too slowly to stay", "stays but may not fill its layer", "stays but may not fill its layer"], "HSE06-D3(BJ)": ["reacts too slowly to stay", "stays but may not fill its layer", "stays but may not fill its layer"], "ωB97M-V": ["reacts too slowly to stay", "stays only if its by-product can't return", "stays only if its by-product can't return"]}}, "log10_of_the_precursor's_uptake_on_W(110)_over_that_on_SiO₂": {"without the inhibitor": {"r²SCAN+rVV10": [0.0, 0.0, 0.0], "rev-vdW-DF2": [0.1, 0.4, 1.0], "optB88-vdW": [0.0, 0.0, 0.1], "spread": [0.1, 0.4, 1.0]}}, "at_250_C": {"the inhibitor": "By r²SCAN+rVV10, on W(110) the inhibitor stays unless it decomposes, and on SiO₂ it stays only if its by-product can't return. On W(110) one more molecule would still lower the free energy, by about 1.3 eV, so a real layer is probably denser, and may block better. On W(110) no rate is given for the layer's loss by heat or H₂O. On SiO₂ H₂O removes a better-held molecule of the layer in very roughly 10^-2 s (C₆H₄N₃* + H₂O → benzotriazole + OH*, -0.3 eV), which may only thin it, as it's crowded. What that leaves can differ from the calculated gap. On SiO₂ the full layer's free energy is about 0.7 eV a cell above that of the clean face, with its by-product at 0.1 Pa, so it may not fill.", "without the inhibitor": "By r²SCAN+rVV10, on W(110) the precursor binds by 3.1 eV and stays, and is assumed to be taken up at every collision, which is an upper limit, as any barrier on its way in is left out. On SiO₂ the precursor is taken up by reacting (O–H* + HfCl₄ → O–HfCl₃* + HCl), at about 10^4 s⁻¹. Its calculated uptake is within tenfold on the two by all 3 methods. It's over 1 s⁻¹ on both by all 3 methods."}}}